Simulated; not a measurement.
{"formula": "TaNiRhIr", "space_group": "Pmmm", "property": "optical response and colour of a metal", "method": {"name": "r²SCAN", "program": "dft", "known_error": "In our tests on 21 metals, its reflectance near 633 nm missed the measured one by 4 percentage points in the median, but by 19 to 28 in copper, TiN and AuAl₂, and in an earlier test by 38 in VN."}, "notes": ["The spectrum is that of independent particles, without local fields or spin–orbit coupling. The free electrons' damping isn't calculated, but taken as 0.1 eV. The transitions between bands are smeared by 0.1 eV, and their lifetimes, which would smooth peaks and dips, are left out.", "A reflectance is a flat surface's at normal incidence, and the colour is that of its mirror reflection in daylight. They and ε are means over polarisations. The film is free-standing and has that mean ε, and the sunlight is AM1.5G. The sphere is far smaller than the wavelength, and a value for a range is a mean over photon energy.", "These are the figures of the magnetic order that is given, and can change much with that order. The plasma energy and colour can be far off if the moments are false.", "The lowest plasmon is taken as the first energy at which ε₁ rises through zero with an ε₂ under 2, or under 5 if that zero is sharp. The strongest peak of energy loss can lie far higher. Over 8 eV ε₁ often grazes zero, so the plasmon can be many eV wide, and another zero could have counted. Its energy hasn't been tested against measurement.", "The remaining notes are on the crystal's structure and ground state.", "r²SCAN can give a metal moments that are too large, or that the real one lacks, and can choose the wrong order."], "structure": {"cell": {"a": 3.692, "b": 3.882, "c": 3.876}, "sites": [["Ta", "1a", 0, 0, 0], ["Ni", "1g", 0, 0.5, 0.5], ["Rh", "1f", 0.5, 0.5, 0], ["Ir", "1d", 0.5, 0, 0.5]], "relaxed_in": "r²SCAN", "starting_structure": "a calculated one from the Alexandria database"}, "values": {"unscreened_plasma_energy_of_free_electrons_eV": 4.13, "least_unscreened_plasma_energy_over_polarisations_eV": 3.59, "polarisation_of_plasmon_and_onset": "along b", "lowest_plasmon_eV": 9.53, "interband_onset_eV": null, "reflectance_percent": {"450 nm": 63, "550 nm": 61, "633 nm": 59, "650 nm": 58}, "permittivity_at_633_nm": {"ε1": 20, "ε2": 36}, "interband_ε2": {"0.5 eV": 18, "0.75 eV": 27, "1 eV": 30, "1.25 eV": 29, "1.5 eV": 32, "2 eV": 37, "3 eV": 28, "5 eV": 10}, "colour_CIELAB": {"L*": 82, "a*": -1, "b*": -2, "C*": 2}, "sunlight_absorbed_by_an_opaque_piece_percent": 41, "daylight_through_a_10_nm_film_percent": 9, "width_of_hyperbolic_range_eV": 0.0, "absorption_of_a_small_sphere_in_water_um2_per_um3": {"400 to 700 nm": 6.6, "700 to 1350 nm": 2.7}, "mean_interband_ε2_from_800_to_2500_nm": 28}, "ground_state": {"method": "r²SCAN", "program": "dft", "energy_above_hull_meV_per_atom": 17, "magnetic_order": "ferromagnetic"}, "notes_on_the_results": {"notes": ["The free electrons' plasma energy is 4.13 eV (3.6 along a, 4.5 along b and 4.3 along c). The plasmon is given for light polarised along b, where the crystal conducts best. That polarisation's ε₁ first rises through zero at 0.61 eV, but with an ε₂ of 38 that is too damped to count as a plasmon. The lowest zero that is sharp, or has little loss, is the plasmon at 9.53 eV.", "Up to 8 eV, the mean ε₂ of the transitions between bands has a local peak of 42 at 2.5 eV. For light polarised along b, the ε₂ of the transitions between bands is already over 1 at 0.3 eV, the lowest energy that is looked at, so no onset is given. A clear window, in which it stays under 1 just above the plasmon, is looked for only where the plasmon lies under 5 eV.", "At 633 nm, depending on the polarisation, it reflects 61% along a, 56% along b and 59% along c, a contrast of 5 points.", "The absorption of a small sphere of it in water has no strong, clear peak between 0.5 and 5 eV, but rises to 42 μm² per μm³ by 5 eV. The sphere's plasmon needs ε₁ near −3.5 and a small ε₂.", "From 2.56 eV to 3.36 eV, ε₁ is negative for one polarisation and positive for another, and that is the widest of several such stretches. But to count as hyperbolic it has to be larger in size than ε₂ in both, and no such range is 0.05 eV wide. Within that stretch it comes nearest at 2.92 eV, where ε is −12 + 34i along a, 5.1 + 29i along b and −0.86 + 27i along c."]}, "run_times": {"this_property": ["r²SCAN single point with independent-particle optics (4 atoms, 4,050 k-points, 2,025-point k-mesh for the optics, 72 bands, k·p interpolation between the k-points, spin-polarised): 61 s on 16 vCPUs (AMD EPYC)."]}}